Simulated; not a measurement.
{"material": "amorphous Lu₀.₈Si₀.₂O₁.₆ on GaAs", "family": "amorphous insulators on silicon, germanium and other cubic channels", "design": {"channel": "GaAs", "host": "Lu", "guest": "Si", "share": 0.2, "nitrogen": 0}, "what": "one cell of amorphous Lu₀.₈Si₀.₂O₁.₆", "formula": "Lu32O64Si8", "method": "Quenched from the melt with the learned potential PET-MAD, which also gave the vibrations, and relaxed with its cell in r²SCAN (our DFT code). The gap with vibrations is from one snapshot, so its difference from the gap at rest is noisy. A gap is at Γ. It passes over one filled level for every 20 anions, and up to as many empty ones that are spread over fewer than ten atoms. The optical permittivity is from r²SCAN in VASP.", "check_against_measurements": {"summary": "This method failed its check, against internal photoemission from one group on 12 channels and photoemission from seven groups on silicon. Between channels, a change in the insulator's conduction edge over the channel's valence edge was 0.68 eV off (root mean square), where 0.5 was allowed and predicting no change gives 0.70. A change of insulator was 0.69 eV off for electrons, against 0.64, and 0.87 for holes, against 0.92. Without silica, both were about twice as far off as predicting no change. Against internal photoemission, the conduction edges of insulators other than silica lay 0.5 eV too low on silicon, on average, and 0.5 eV too high on germanium. Barriers for holes were 0.7 eV too high on average, and Al₂O₃'s and HfO₂'s on silicon 0.9 to 2.3 eV too high. Nine of the alloy channels weren't compared, SiGe among them. The channel's gap, which the barrier for electrons subtracts, is unchecked, as are the density, the permittivity and the bonds.", "properties": {}}, "caveats": ["By our own rule, a cell is partly crystallised if its cations' strongest Bragg peak is over half a perfect crystal's. Glassy ones have 0.15 to 0.4 of it, and some lie between.", "The hybrid's gaps of these glasses can miss those of real films by about 2 eV either way. Silica's is 9.9 eV against a measured 8.9 (Afanas'ev and Stesmans, 2000)."], "quench_ps": 14.4, "partly_crystallised": false, "density_g_cm3": 8.054, "optical_permittivity_zz": 3.372, "gap_ev": {"r2scan": 4.289, "hse06": 5.414, "dielectric_dependent_pbe0": 6.592, "dielectric_dependent_pbe0_with_vibrations": 6.55}, "cations": {"Lu": {"anions_around": 6.531, "median_bond_angstrom": 2.252}, "Si": {"anions_around": 4.0, "median_bond_angstrom": 1.632}}, "largest_force_left_ev_angstrom": 0.036, "structure_from_learned_potential": {"lattice_angstrom": [[11.211, 0.0, 0.0], [0.0, 11.211, 0.0], [0.0, 0.0, 11.211]], "sites_fractional": [["Lu", 0.7761, 0.2176, 0.5507], ["O", 0.2768, 0.5742, 0.1632], ["O", 0.1571, 0.2464, 0.8803], ["Lu", 0.7173, 0.5035, 0.7372], ["Si", 0.3064, 0.0781, 0.6383], ["O", 0.6384, 0.1572, 0.7639], ["O", 0.3309, 0.4625, 0.6017], ["Si", 0.5658, 0.2822, 0.7808], ["O", 0.5911, 0.3596, 0.6571], ["O", 0.6144, 0.9286, 0.0497], ["O", 0.0944, 0.3788, 0.6643], ["Si", 0.7201, 0.3717, 0.3475], ["O", 0.4283, 0.2802, 0.8182], ["O", 0.0197, 0.9058, 0.6241], ["Lu", 0.9048, 0.9726, 0.9775], ["Lu", 0.975, 0.7499, 0.4534], ["Si", 0.347, 0.4542, 0.2264], ["O", 0.3622, 0.4923, 0.3667], ["Lu", 0.2226, 0.3222, 0.4942], ["Lu", 0.2387, 0.1557, 0.2576], ["O", 0.2391, 0.7811, 0.0853], ["Lu", 0.4766, 0.8466, 0.9231], ["Lu", 0.1308, 0.325, 0.0534], ["O", 0.1271, 0.4827, 0.9333], ["O", 0.07, 0.1787, 0.1568], ["O", 0.5589, 0.1597, 0.061], ["O", 0.1019, 0.4647, 0.4265], ["Lu", 0.7516, 0.3245, 0.0348], ["O", 0.6897, 0.774, 0.2918], ["O", 0.5878, 0.6123, 0.8318], ["O", 0.9932, 0.4143, 0.1603], ["O", 0.6548, 0.4984, 0.3613], ["Lu", 0.3066, 0.8639, 0.4119], ["Lu", 0.0719, 0.8549, 0.1809], ["O", 0.3626, 0.2293, 0.4002], ["Si", 0.3418, 0.7053, 0.1489], ["O", 0.6272, 0.2825, 0.4197], ["O", 0.8608, 0.5921, 0.8299], ["Lu", 0.5144, 0.1135, 0.4002], ["Lu", 0.8158, 0.6823, 0.1716], ["O", 0.3896, 0.7555, 0.2729], ["Lu", 0.9589, 0.468, 0.5614], ["Lu", 0.9429, 0.521, 0.9812], ["Lu", 0.9898, 0.2616, 0.7757], ["Si", 0.4217, 0.1077, 0.0776], ["O", 0.8806, 0.1212, 0.3993], ["Lu", 0.7814, 0.956, 0.3785], ["O", 0.1069, 0.2081, 0.3976], ["O", 0.4452, 0.0773, 0.5982], ["Lu", 0.5998, 0.9988, 0.6711], ["Lu", 0.203, 0.069, 0.9289], ["Lu", 0.5409, 0.8683, 0.2332], ["Lu", 0.2659, 0.3772, 0.7784], ["O", 0.3543, 0.535, 0.8605], ["O", 0.4186, 0.0565, 0.2141], ["O", 0.7643, 0.522, 0.0657], ["O", 0.5391, 0.8421, 0.7483], ["O", 0.7834, 0.1109, 0.045], ["O", 0.1856, 0.9764, 0.3092], ["O", 0.9131, 0.33, 0.9391], ["O", 0.804, 0.8191, 0.5158], ["O", 0.4594, 0.4317, 0.1428], ["O", 0.9017, 0.626, 0.3349], ["O", 0.8489, 0.9139, 0.7855], ["O", 0.8177, 0.5953, 0.5956], ["O", 0.39, 0.0044, 0.9809], ["O", 0.25, 0.2085, 0.6432], ["Lu", 0.0532, 0.0371, 0.4532], ["O", 0.3125, 0.7477, 0.5758], ["O", 0.2336, 0.3647, 0.2187], ["Si", 0.9476, 0.9954, 0.7156], ["Si", 0.661, 0.0581, 0.0997], ["O", 0.8468, 0.353, 0.6758], ["O", 0.0829, 0.9657, 0.032], ["O", 0.2781, 0.007, 0.7627], ["O", 0.0223, 0.0572, 0.8238], ["O", 0.151, 0.7177, 0.3609], ["O", 0.6752, 0.0556, 0.5103], ["O", 0.5602, 0.6003, 0.5686], ["O", 0.0782, 0.7518, 0.8239], ["O", 0.0588, 0.6491, 0.5959], ["O", 0.9662, 0.9026, 0.3467], ["Lu", 0.5023, 0.4346, 0.4961], ["Lu", 0.4491, 0.6645, 0.7129], ["O", 0.3244, 0.7687, 0.8318], ["O", 0.8768, 0.8542, 0.115], ["O", 0.6582, 0.0382, 0.2453], ["O", 0.2313, 0.99, 0.5458], ["Lu", 0.2015, 0.6581, 0.9316], ["O", 0.486, 0.9244, 0.4043], ["Lu", 0.9167, 0.7276, 0.7214], ["Lu", 0.7017, 0.6634, 0.4583], ["Lu", 0.2254, 0.5961, 0.5008], ["Lu", 0.1999, 0.8398, 0.7027], ["O", 0.3037, 0.1905, 0.0668], ["O", 0.8447, 0.3658, 0.4285], ["O", 0.6332, 0.3687, 0.8854], ["O", 0.4597, 0.6994, 0.0609], ["Lu", 0.5077, 0.5126, 0.9698], ["O", 0.0115, 0.6605, 0.1078], ["O", 0.7611, 0.3099, 0.2247], ["Lu", 0.9548, 0.2602, 0.2815], ["Lu", 0.0774, 0.5525, 0.2538], ["O", 0.914, 0.1132, 0.6399]]}, "structure_after_r2scan": {"lattice_angstrom": [[11.178, 0.089, 0.228], [0.089, 11.288, -0.214], [0.228, -0.214, 11.198]], "sites_fractional": [["Lu", 0.7752, 0.2194, 0.5478], ["O", 0.2793, 0.5678, 0.169], ["O", 0.1556, 0.2448, 0.879], ["Lu", 0.7132, 0.5078, 0.7358], ["Si", 0.305, 0.0849, 0.6387], ["O", 0.621, 0.1583, 0.769], ["O", 0.327, 0.4683, 0.5986], ["Si", 0.5642, 0.2908, 0.783], ["O", 0.5918, 0.3568, 0.6558], ["O", 0.6196, 0.9217, 0.0467], ["O", 0.0899, 0.3772, 0.6647], ["Si", 0.7243, 0.3699, 0.3474], ["O", 0.4294, 0.3208, 0.8352], ["O", 0.017, 0.9003, 0.621], ["Lu", 0.9113, 0.9586, 0.9774], ["Lu", 0.9719, 0.7542, 0.4642], ["Si", 0.3564, 0.4514, 0.226], ["O", 0.3733, 0.4923, 0.3652], ["Lu", 0.2217, 0.3231, 0.4934], ["Lu", 0.2464, 0.1528, 0.2561], ["O", 0.2379, 0.7737, 0.096], ["Lu", 0.485, 0.8338, 0.9207], ["Lu", 0.1503, 0.3279, 0.0564], ["O", 0.1335, 0.4805, 0.9324], ["O", 0.0855, 0.1779, 0.1472], ["O", 0.5662, 0.1529, 0.0583], ["O", 0.1055, 0.4679, 0.4257], ["Lu", 0.7422, 0.3288, 0.0365], ["O", 0.6865, 0.7739, 0.2946], ["O", 0.5751, 0.6157, 0.8334], ["O", 0.0047, 0.4115, 0.162], ["O", 0.6576, 0.4967, 0.3608], ["Lu", 0.3007, 0.8662, 0.413], ["Lu", 0.0728, 0.8553, 0.185], ["O", 0.3646, 0.2268, 0.3988], ["Si", 0.3423, 0.6979, 0.152], ["O", 0.6296, 0.2827, 0.4187], ["O", 0.8591, 0.5872, 0.8343], ["Lu", 0.5165, 0.112, 0.4003], ["Lu", 0.8184, 0.6815, 0.1752], ["O", 0.3902, 0.7514, 0.2745], ["Lu", 0.9596, 0.4675, 0.5629], ["Lu", 0.9445, 0.5113, 0.9797], ["Lu", 0.9872, 0.2569, 0.7759], ["Si", 0.429, 0.1, 0.0695], ["O", 0.8805, 0.1222, 0.3951], ["Lu", 0.781, 0.9532, 0.3732], ["O", 0.1053, 0.2107, 0.3962], ["O", 0.4449, 0.0769, 0.5965], ["Lu", 0.5968, 0.9977, 0.6694], ["Lu", 0.2027, 0.0711, 0.9363], ["Lu", 0.5396, 0.8636, 0.229], ["Lu", 0.2534, 0.3871, 0.777], ["O", 0.3388, 0.5519, 0.8468], ["O", 0.4198, 0.0492, 0.2045], ["O", 0.7734, 0.5183, 0.0764], ["O", 0.5364, 0.8393, 0.7401], ["O", 0.7907, 0.1005, 0.0441], ["O", 0.1847, 0.9773, 0.3091], ["O", 0.9041, 0.3278, 0.9372], ["O", 0.7926, 0.8251, 0.5137], ["O", 0.4675, 0.4301, 0.1329], ["O", 0.8997, 0.6309, 0.3384], ["O", 0.8426, 0.9132, 0.7861], ["O", 0.8181, 0.6015, 0.598], ["O", 0.3976, 0.9986, 0.9704], ["O", 0.259, 0.2196, 0.6451], ["Lu", 0.0498, 0.0419, 0.4539], ["O", 0.3076, 0.7543, 0.5773], ["O", 0.2484, 0.3579, 0.2225], ["Si", 0.9421, 0.9924, 0.7152], ["Si", 0.6662, 0.0512, 0.098], ["O", 0.8458, 0.3525, 0.6751], ["O", 0.0872, 0.9573, 0.032], ["O", 0.2771, 0.0179, 0.7629], ["O", 0.0202, 0.051, 0.8219], ["O", 0.1503, 0.7195, 0.3651], ["O", 0.6741, 0.0585, 0.5091], ["O", 0.5641, 0.5947, 0.5735], ["O", 0.069, 0.762, 0.8311], ["O", 0.0562, 0.6471, 0.6004], ["O", 0.9677, 0.901, 0.3544], ["Lu", 0.5034, 0.4337, 0.4962], ["Lu", 0.4388, 0.6655, 0.7097], ["O", 0.3168, 0.7808, 0.8375], ["O", 0.8783, 0.8552, 0.1253], ["O", 0.6576, 0.0355, 0.2439], ["O", 0.2254, 0.0011, 0.5483], ["Lu", 0.1907, 0.6676, 0.9347], ["O", 0.4781, 0.9278, 0.3988], ["Lu", 0.9154, 0.7239, 0.732], ["Lu", 0.703, 0.6639, 0.4595], ["Lu", 0.2257, 0.6002, 0.4993], ["Lu", 0.1973, 0.8507, 0.7106], ["O", 0.3141, 0.1884, 0.0615], ["O", 0.8468, 0.3665, 0.4267], ["O", 0.6392, 0.3757, 0.8814], ["O", 0.4576, 0.6918, 0.0575], ["Lu", 0.4848, 0.5011, 0.9516], ["O", 0.0157, 0.6572, 0.1053], ["O", 0.7678, 0.3054, 0.2225], ["Lu", 0.9593, 0.2558, 0.2732], ["Lu", 0.075, 0.5559, 0.2566], ["O", 0.9104, 0.1089, 0.6406]]}, "run_times": ["r²SCAN and HSE06 on the channel's crystal in our DFT code (8 atoms): 46 s on 16 vCPUs (Intel Xeon).", "melt, quench and vibrations of the glass with PET-MAD, 6 runs (104 atoms): 1,004 to 2,505 s each on 4 vCPUs (AMD EPYC, Intel Xeon).", "r²SCAN relaxation of the glass in our DFT code, 6 runs (104 atoms): 158 to 762 s each on 16 vCPUs (AMD EPYC, Intel Xeon).", "levels of the glass in our DFT code, once with HSE06 and twice with dielectric-dependent PBE0, 6 runs (104 atoms): 435 to 1,070 s each on 16 vCPUs (AMD EPYC, Intel Xeon).", "melt and quench of the insulator on the channel with PET-MAD, 10 runs (230 atoms): 577 to 2,145 s each on 16 vCPUs (AMD EPYC, Intel Xeon).", "r²SCAN relaxation of the stack in our DFT code, 10 runs (230 atoms): 329 to 894 s each on 16 vCPUs (AMD EPYC, Intel Xeon)."]}